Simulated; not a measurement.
{"formula": "FeNbO4", "space_group": "I-4m2", "property": "effective masses", "method": {"name": "r²SCAN+U without spin–orbit coupling or phonons, as the bare bands' conductivity masses, averaged over each edge's carriers at 300 K", "program": "The DFT code and BoltzTraP2 26.3.1", "known_error": "We have no test on magnets, whose masses depend strongly on the functional and the U."}, "notes": ["A carrier's mass is the harmonic mean over directions.", "The distance to the next band is the least at one k-point, among the states within 0.1 eV of the edge.", "The masses are averaged over magnetic domains.", "The moments are held in their order, which a real crystal may have lost at 300 K. Another order, even of nearly the same energy, can halve or double a heavy mass.", "Values are capped at 50 mₑ. A heavier mass is only rough, and the interpolation's noise can make it far too light.", "These masses can depend strongly on the U, and with the same U two codes differed by a quarter in one of our tests. Real carriers in such a crystal may hop as small polarons, which are left out.", "The remaining notes are on the crystal's structure and ground state.", "In our tests on oxides, the gap in r²SCAN with a U missed measured ones by 0.5 eV on average, and was about as often too wide as too narrow.", "r²SCAN+U can choose the wrong magnetic order, or give one to a crystal that really has none."], "caution": "The crystal's structure or ground state is in some doubt; see the notes after the results.", "values": {"electron_mass_mₑ": 0.58, "electron_masses_by_direction_mₑ": {"in the ab plane": 0.39, "along c": "over 50"}, "electron_density_of_states_mass_mₑ": 1.6, "effective_density_of_conduction_states_at_300_K_per_cm3": 5.1e+19, "distance_to_the_next_conduction_band_of_its_spin_eV": 0.96, "hole_mass_mₑ": 2.2, "hole_masses_by_direction_mₑ": {"in the ab plane": 2.6, "along c": 1.7}, "hole_density_of_states_mass_mₑ": 2.6, "effective_density_of_valence_states_at_300_K_per_cm3": 1e+20, "distance_to_the_next_valence_band_of_its_spin_eV": 0.35}, "structure": {"cell": {"a": 3.867, "c": 9.918}, "sites": [["Fe", "2a", 0, 0, 0], ["Nb", "2c", 0, 0.5, 0.25], ["O", "4e", 0, 0, 0.2121], ["O", "4f", 0, 0.5, 0.0494]], "relaxed_in": "r²SCAN+U (U = 2.5 eV on Fe)", "starting_structure": "a calculated one from the Materials Project"}, "ground_state": {"method": "r²SCAN+U", "program": "dft", "energy_above_hull_meV_per_atom": 43, "magnetic_order": "antiferromagnetic"}, "notes_on_the_results": {"notes": ["Electrons: 0.39 mₑ in the ab plane and 80 along c, with a harmonic mean of 0.58. Their density-of-states mass, with all bands and valleys, is 1.60 mₑ. At the edge's own wavevector, the next band of its spin lies 1.09 eV higher. Among the states within 0.1 eV of the edge, that vertical distance falls to about 0.96 eV.", "The magnetic cell is twice as large as the crystal's primitive cell. That folds the bands, so the next band can be the same one, brought from another wavevector.", "The remaining notes are on the crystal's structure and ground state.", "The crystal lies 43 meV per atom above another structure of this formula, a measured one (COD 2002235) in space group P2/c."]}, "run_times": {"this_property": ["r²SCAN+U single point with band energies, 6 runs (12 atoms, 300 k-points, spin-polarised): from 14 s (bands at 72 k-points) to 76 s (bands at 320 k-points) on 16 vCPUs, summing to 3.7 min.", "BoltzTraP2, band interpolation and Boltzmann transport (12 atoms, 6 bands, 826 irreducible k-points): 38 s on 4 vCPUs (AMD EPYC).", "Together these used 61 vCPU-minutes."]}}